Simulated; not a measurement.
{"formula": "TiMn2B4", "space_group": "Immm", "property": "magnetic moments under pressure", "method": {"name": "r²SCAN, from cells of slightly less and more volume with the shape and atoms relaxed, at 0 K", "program": "dft", "known_error": "In our tests of r²SCAN on three strongly magnetic metals, the net moment's fall with pressure was within 12% of the measured one in two of them, but three times too small in YFe₂, and in 29 crystals whose d ln m/d ln V was 1 or more, another meta-GGA found no magnetic order in half, and typically differed by a factor of two in the rest."}, "notes": ["The remaining notes are on the crystal's structure and ground state.", "r²SCAN can give a metal moments that are too large, or that the real one lacks, and can choose the wrong order."], "values": {"log_moment_slope_with_log_volume": 1.35, "hydrostatic_bulk_modulus_GPa": 238}, "structure": {"cell": {"a": 2.978, "b": 3.111, "c": 12.845}, "sites": [["Ti", "2a", 0, 0, 0], ["Mn", "4j", 0.5, 0, 0.1874], ["B", "4i", 0, 0, 0.4313], ["B", "4j", 0.5, 0, 0.3573]], "relaxed_in": "r²SCAN", "starting_structure": "a calculated one, made by putting other elements into a structure from the Materials Project or the Crystallography Open Database and relaxing it with the learned potential PET-OMat"}, "ground_state": {"method": "r²SCAN", "program": "dft", "energy_above_hull_meV_per_atom": 31, "magnetic_order": "ferromagnetic"}, "notes_on_the_results": {"notes": ["With 2% less and more volume (steps of 0.02 in ln V), and the shape and atoms relaxed, in the same magnetic order, the pressure changes by +4.97 and −4.54 GPa, which is a bulk modulus of 238 GPa. Each 1% of volume changes a by 0.28%, b by 0.41% and c by 0.31%.", "The integral of the spin density's size, which is 0.80 μB per atom, changes by −2.67% when squeezed and by +2.71% when stretched, so d ln m/d ln V is 1.35. The net moment changes by −0.091 and +0.093 μB per formula unit."]}, "run_times": {"this_property": ["r²SCAN relaxation in a fixed cell, 6 runs (7 atoms, 1,600 k-points, spin-polarised): from 12 s (1 step) to 32 s (3 steps) on 16 vCPUs (Intel Xeon), summing to 2.3 min."]}}